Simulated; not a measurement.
{"formula": "HfAuAl", "space_group": "P-62m", "property": "optical response and colour of a metal", "method": {"name": "r²SCAN", "program": "dft", "known_error": "In our tests on 21 metals, its reflectance near 633 nm missed the measured one by 4 percentage points in the median, but by 19 to 28 in copper, TiN and AuAl₂, and in an earlier test by 38 in VN."}, "notes": ["The spectrum is that of independent particles, without local fields or spin–orbit coupling. The free electrons' damping isn't calculated, but taken as 0.1 eV. The transitions between bands are smeared by 0.1 eV, and their lifetimes, which would smooth peaks and dips, are left out.", "A reflectance is a flat surface's at normal incidence, and the colour is that of its mirror reflection in daylight. They and ε are means over polarisations. The film is free-standing and has that mean ε, and the sunlight is AM1.5G. The sphere is far smaller than the wavelength, and a value for a range is a mean over photon energy. The dip is the lowest clear local minimum from 390 to 750 nm, and its place is only rough.", "r²SCAN puts the filled d bands of Au too high, so any transitions from them begin too low, in a true metal by some tenths of an eV."], "caution": "Some of these results are doubtful; see the notes after them.", "structure": {"cell": {"a": 6.779, "c": 4.106}, "sites": [["Hf", "3f", 0.419, 0, 0], ["Au", "1a", 0, 0, 0], ["Au", "2d", "1/3", "2/3", 0.5], ["Al", "3g", 0.7505, 0, 0.5]], "relaxed_in": "r²SCAN", "starting_structure": "a calculated one from the Alexandria database"}, "values": {"unscreened_plasma_energy_of_free_electrons_eV": null, "polarisation_of_plasmon_and_onset": "none, as they are those of the mean ε", "lowest_plasmon_eV": null, "interband_onset_eV": null, "reflectance_percent": {"450 nm": 53, "550 nm": 51, "633 nm": 52, "650 nm": 52}, "permittivity_at_633_nm": {"ε1": 5.9, "ε2": 22}, "dip_in_reflectance": {"wavelength_nm": 480, "reflectance_percent": 47}, "interband_ε2": {"0.5 eV": 40, "0.75 eV": 32, "1 eV": 26, "1.25 eV": 33, "1.5 eV": 32, "2 eV": 21, "3 eV": 18, "5 eV": 10}, "colour_CIELAB": {"L*": 77, "a*": 2, "b*": -1, "C*": 2}, "sunlight_absorbed_by_an_opaque_piece_percent": 46, "daylight_through_a_10_nm_film_percent": 21, "width_of_hyperbolic_range_eV": 0.0, "absorption_of_a_small_sphere_in_water_um2_per_um3": {"400 to 700 nm": 12, "700 to 1350 nm": 3.7}, "mean_interband_ε2_from_800_to_2500_nm": 32}, "ground_state": {"method": "r²SCAN", "program": "dft", "energy_above_hull_meV_per_atom": 0, "magnetic_order": "none"}, "notes_on_the_results": {"notes": ["In this method it is a semimetal, whose few free carriers depend on how the Fermi level is smeared. Their plasma energy comes out about 1.3 eV (1.2 across c and 1.6 along c), which is too rough to count as a value, and the plasmon gets none either.", "Up to 8 eV, the mean ε₂ of the transitions between bands has local peaks of 39 at 0.5 eV, 36 at 1.4 eV, 23 at 2.8 eV and 12 at 5.2 eV. It is already over 1 at 0.3 eV, the lowest energy that is looked at, so no onset is given.", "The absorption of a small sphere of it in water has no strong, clear peak between 0.5 and 5 eV, but rises to 42 μm² per μm³ by 5 eV. The sphere's plasmon needs ε₁ near −3.5 and a small ε₂.", "From 3.25 eV to 4.55 eV, ε₁ is negative for one polarisation and positive for another, and that is the widest of several such stretches. But to count as hyperbolic it has to be larger in size than ε₂ in both, and no such range is 0.05 eV wide. Within that stretch it comes nearest at 4.20 eV, where ε is −1.6 + 9.9i across c and 3.4 + 10i along c."]}, "run_times": {"this_property": ["r²SCAN single point with independent-particle optics (9 atoms, 539 k-points, 64 empty bands, k·p interpolation between the k-points): 56 min on 4 vCPUs (AMD EPYC)."]}}